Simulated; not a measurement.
{"material": "amorphous Al₀.₉B₀.₁O₀.₆N₀.₆ on GaN", "family": "amorphous insulators on GaN and silicon carbide", "design": {"channel": "GaN", "host": "Al", "guest": "B", "share": 0.1, "nitrogen": 0.5}, "what": "one periodic stack of amorphous Al₀.₉B₀.₁O₀.₆N₀.₆ and GaN(0001), with two interfaces", "formula": "Al58Ga120B6H18N162O42", "method": "Quenched from the melt with the learned potential PET-MAD, and partly relaxed in r²SCAN with the channel's inner planes held. The barriers use this stack's line-up, HSE06 edges for the channel, and dielectric-dependent PBE0 edges for the vibrating glass. The channel is two mirrored halves, whose backs are capped with hydrogen and face each other across a gap.", "check_against_measurements": {"summary": "Barriers for holes were compared with 18 photoemission values from three groups, mostly of simple oxides on GaN. A change of insulator within one group's values was 0.63 eV off, against 1.03 eV for predicting no change, but among the metal oxides alone it was hardly better than predicting no change. Barriers for electrons failed the same check (1.6 eV off, no better than no change), and oxynitrides, the interface's own dipole and the other properties are unchecked.", "properties": {"barrier for holes": {"bar": "missed, with an error in a change of 0.63 eV, where 0.5 was allowed and predicting no change gives 1.03", "least_change_taken_as_resolved": "0.65 eV"}}, "failed": {"barrier for electrons": "an error in a change of 1.63 eV, against a bar of 0.50 and 1.60 for predicting no change"}}, "known_limit": "Against 12 measured cases on GaN and SiC, ten of this method's conduction edges were within about 0.8 eV, as often high as low. MgO's was about 3 eV too low, and that of an oxide of Al and Ti 1.5 eV too high. So a change in the barrier for electrons between insulators was no better than predicting none.", "caveats": ["By our own rule, a cell is partly crystallised if its cations' strongest Bragg peak is over half a perfect crystal's. Glassy ones have 0.15 to 0.4 of it, and some lie between.", "The hybrid's gaps of these glasses can miss those of real films by about 2 eV either way. Silica's is 9.9 eV against a measured 8.9 (Afanas'ev and Stesmans, 2000), and MgO's barriers on GaN are 2.3 eV for holes and 0.1 for electrons, against a measured 1.2 and 2.8 (Supardan and colleagues, 2019)."], "against_photoemission": "This very pair wasn't compared. In the check's Al₂O₃ on GaN, the insulator's conduction edge over the channel's valence edge is 0.13 eV above the median of 3 series of measurements (whose values span 0.8 eV), and the barrier for holes is within 0.1 eV of the median of 2 series of measurements (whose values span 0.8 eV). Nitrogen moves the valence edge, and this design may miss by another amount.", "quench_ps": 13.8, "partly_crystallised": false, "strongest_bragg_peak_of_the_cations": 0.345, "barriers_ev": {"electrons": 2.206, "holes": -0.379}, "r2scan_gap_at_one_k_point_ev": 0.426, "largest_force_left_ev_angstrom": 0.057, "structure_from_learned_potential": {"lattice_angstrom": [[9.567, 5.524, 0.0], [-9.567, 5.524, 0.0], [0.0, 0.0, 45.864]], "sites_fractional": [["Ga", 0.9974, 0.4988, 0.6169], ["Ga", 0.1746, 0.8354, 0.6091], ["Ga", 0.9953, 0.9959, 0.6103], ["Ga", 0.1597, 0.3301, 0.6097], ["Ga", 0.3245, 0.6609, 0.614], ["Ga", 0.3281, 0.1683, 0.6087], ["Ga", 0.4953, 0.4991, 0.6118], ["Ga", 0.662, 0.8285, 0.6091], ["Ga", 0.4771, 0.9848, 0.6134], ["Ga", 0.6632, 0.3293, 0.6128], ["Ga", 0.8295, 0.6644, 0.6131], ["Ga", 0.826, 0.1594, 0.6134], ["N", 0.159, 0.6587, 0.5983], ["N", 0.3312, 0.0087, 0.5943], ["N", 0.1604, 0.1658, 0.5966], ["N", 0.3277, 0.4954, 0.5976], ["N", 0.492, 0.8272, 0.5988], ["N", 0.4994, 0.3342, 0.5979], ["N", 0.6634, 0.662, 0.597], ["N", 0.8283, 0.9973, 0.5969], ["N", 0.6554, 0.1565, 0.6001], ["N", 0.8314, 0.4968, 0.5994], ["N", 0.0, 0.8287, 0.5983], ["N", 0.9923, 0.3307, 0.5994], ["Ga", 0.1651, 0.664, 0.5556], ["Ga", 0.3339, 0.0013, 0.5533], ["Ga", 0.166, 0.1666, 0.5542], ["Ga", 0.3331, 0.5, 0.5551], ["Ga", 0.4983, 0.8326, 0.5555], ["Ga", 0.5009, 0.334, 0.5551], ["Ga", 0.6667, 0.6656, 0.5548], ["Ga", 0.8328, 0.0005, 0.5547], ["Ga", 0.6647, 0.1649, 0.5563], ["Ga", 0.8339, 0.4998, 0.5563], ["Ga", 1.0, 0.8322, 0.5552], ["Ga", 0.9984, 0.3337, 0.5558], ["N", 0.0, 0.5, 0.5412], ["N", 0.1667, 0.8333, 0.5412], ["N", 0.0, 0.0, 0.5412], ["N", 0.1667, 0.3333, 0.5412], ["N", 0.3333, 0.6667, 0.5412], ["N", 0.3333, 0.1667, 0.5412], ["N", 0.5, 0.5, 0.5412], ["N", 0.6667, 0.8333, 0.5412], ["N", 0.5, 0.0, 0.5412], ["N", 0.6667, 0.3333, 0.5412], ["N", 0.8333, 0.6667, 0.5412], ["N", 0.8333, 0.1667, 0.5412], ["Ga", 0.0, 0.5, 0.4985], ["Ga", 0.1667, 0.8333, 0.4985], ["Ga", 0.0, 0.0, 0.4985], ["Ga", 0.1667, 0.3333, 0.4985], ["Ga", 0.3333, 0.6667, 0.4985], ["Ga", 0.3333, 0.1667, 0.4985], ["Ga", 0.5, 0.5, 0.4985], ["Ga", 0.6667, 0.8333, 0.4985], ["Ga", 0.5, 0.0, 0.4985], ["Ga", 0.6667, 0.3333, 0.4985], ["Ga", 0.8333, 0.6667, 0.4985], ["Ga", 0.8333, 0.1667, 0.4985], ["N", 0.1667, 0.6667, 0.4845], ["N", 0.3333, 1.0, 0.4845], ["N", 0.1667, 0.1667, 0.4845], ["N", 0.3333, 0.5, 0.4845], ["N", 0.5, 0.8333, 0.4845], ["N", 0.5, 0.3333, 0.4845], ["N", 0.6667, 0.6667, 0.4845], ["N", 0.8333, 1.0, 0.4845], ["N", 0.6667, 0.1667, 0.4845], ["N", 0.8333, 0.5, 0.4845], ["N", 0.0, 0.8333, 0.4845], ["N", 1.0, 0.3333, 0.4845], ["Ga", 0.1667, 0.6667, 0.4419], ["Ga", 0.3333, 1.0, 0.4419], ["Ga", 0.1667, 0.1667, 0.4419], ["Ga", 0.3333, 0.5, 0.4419], ["Ga", 0.5, 0.8333, 0.4419], ["Ga", 0.5, 0.3333, 0.4419], ["Ga", 0.6667, 0.6667, 0.4419], ["Ga", 0.8333, 1.0, 0.4419], ["Ga", 0.6667, 0.1667, 0.4419], ["Ga", 0.8333, 0.5, 0.4419], ["Ga", 0.0, 0.8333, 0.4419], ["Ga", 1.0, 0.3333, 0.4419], ["N", 0.0, 0.5, 0.4279], ["N", 0.1667, 0.8333, 0.4279], ["N", 0.0, 0.0, 0.4279], ["N", 0.1667, 0.3333, 0.4279], ["N", 0.3333, 0.6667, 0.4279], ["N", 0.3333, 0.1667, 0.4279], ["N", 0.5, 0.5, 0.4279], ["N", 0.6667, 0.8333, 0.4279], ["N", 0.5, 0.0, 0.4279], ["N", 0.6667, 0.3333, 0.4279], ["N", 0.8333, 0.6667, 0.4279], ["N", 0.8333, 0.1667, 0.4279], ["Ga", 0.0, 0.5, 0.3852], ["Ga", 0.1667, 0.8333, 0.3852], ["Ga", 0.0, 0.0, 0.3852], ["Ga", 0.1667, 0.3333, 0.3852], ["Ga", 0.3333, 0.6667, 0.3852], ["Ga", 0.3333, 0.1667, 0.3852], ["Ga", 0.5, 0.5, 0.3852], ["Ga", 0.6667, 0.8333, 0.3852], ["Ga", 0.5, 0.0, 0.3852], ["Ga", 0.6667, 0.3333, 0.3852], ["Ga", 0.8333, 0.6667, 0.3852], ["Ga", 0.8333, 0.1667, 0.3852], ["N", 0.1667, 0.6667, 0.3713], ["N", 0.3333, 1.0, 0.3713], ["N", 0.1667, 0.1667, 0.3713], ["N", 0.3333, 0.5, 0.3713], ["N", 0.5, 0.8333, 0.3713], ["N", 0.5, 0.3333, 0.3713], ["N", 0.6667, 0.6667, 0.3713], ["N", 0.8333, 1.0, 0.3713], ["N", 0.6667, 0.1667, 0.3713], ["N", 0.8333, 0.5, 0.3713], ["N", 0.0, 0.8333, 0.3713], ["N", 1.0, 0.3333, 0.3713], ["H", 0.3333, 1.0, 0.349], ["H", 0.1667, 0.1667, 0.349], ["H", 0.3333, 0.5, 0.349], ["H", 0.5, 0.8333, 0.349], ["H", 0.6667, 0.6667, 0.349], ["H", 0.6667, 0.1667, 0.349], ["H", 0.8333, 0.5, 0.349], ["H", 0.0, 0.8333, 0.349], ["H", 1.0, 0.3333, 0.349], ["Ga", 0.0103, 0.5061, 0.0012], ["Ga", 0.1693, 0.8363, 0.9991], ["Ga", 0.008, 0.0064, 0.0024], ["Ga", 0.1749, 0.3361, 0.0025], ["Ga", 0.3397, 0.6732, 0.999], ["Ga", 0.3428, 0.1742, 1.0], ["Ga", 0.5091, 0.5054, 0.9995], ["Ga", 0.6762, 0.8379, 0.9997], ["Ga", 0.5067, 0.0036, 0.0011], ["Ga", 0.6718, 0.3367, 0.0018], ["Ga", 0.8374, 0.6719, 0.0006], ["Ga", 0.8406, 0.1713, 0.0013], ["N", 0.175, 0.6729, 0.0142], ["N", 0.3376, 0.002, 0.0129], ["N", 0.1738, 0.1713, 0.0154], ["N", 0.34, 0.5055, 0.013], ["N", 0.5066, 0.8358, 0.0137], ["N", 0.509, 0.3411, 0.0152], ["N", 0.6721, 0.671, 0.0146], ["N", 0.8392, 0.0042, 0.0147], ["N", 0.6727, 0.1703, 0.0148], ["N", 0.8412, 0.5045, 0.0132], ["N", 0.0055, 0.8385, 0.0146], ["N", 0.0082, 0.3379, 0.0146], ["Ga", 0.1684, 0.668, 0.0567], ["Ga", 0.3334, 1.0, 0.0562], ["Ga", 0.1677, 0.1671, 0.0575], ["Ga", 0.3349, 0.5014, 0.0565], ["Ga", 0.5009, 0.8333, 0.0565], ["Ga", 0.5008, 0.3344, 0.0571], ["Ga", 0.6672, 0.6672, 0.0568], ["Ga", 0.8335, 1.0, 0.0571], ["Ga", 0.6672, 0.167, 0.0572], ["Ga", 0.8343, 0.5007, 0.0566], ["Ga", 0.0009, 0.8338, 0.0569], ["Ga", 0.0008, 0.3337, 0.0572], ["N", 0.0, 0.5, 0.0706], ["N", 0.1667, 0.8333, 0.0706], ["N", 0.0, 0.0, 0.0706], ["N", 0.1667, 0.3333, 0.0706], ["N", 0.3333, 0.6667, 0.0706], ["N", 0.3333, 0.1667, 0.0706], ["N", 0.5, 0.5, 0.0706], ["N", 0.6667, 0.8333, 0.0706], ["N", 0.5, 0.0, 0.0706], ["N", 0.6667, 0.3333, 0.0706], ["N", 0.8333, 0.6667, 0.0706], ["N", 0.8333, 0.1667, 0.0706], ["Ga", 0.0, 0.5, 0.1133], ["Ga", 0.1667, 0.8333, 0.1133], ["Ga", 0.0, 0.0, 0.1133], ["Ga", 0.1667, 0.3333, 0.1133], ["Ga", 0.3333, 0.6667, 0.1133], ["Ga", 0.3333, 0.1667, 0.1133], ["Ga", 0.5, 0.5, 0.1133], ["Ga", 0.6667, 0.8333, 0.1133], ["Ga", 0.5, 0.0, 0.1133], ["Ga", 0.6667, 0.3333, 0.1133], ["Ga", 0.8333, 0.6667, 0.1133], ["Ga", 0.8333, 0.1667, 0.1133], ["N", 0.1667, 0.6667, 0.1272], ["N", 0.3333, 1.0, 0.1272], ["N", 0.1667, 0.1667, 0.1272], ["N", 0.3333, 0.5, 0.1272], ["N", 0.5, 0.8333, 0.1272], ["N", 0.5, 0.3333, 0.1272], ["N", 0.6667, 0.6667, 0.1272], ["N", 0.8333, 1.0, 0.1272], ["N", 0.6667, 0.1667, 0.1272], ["N", 0.8333, 0.5, 0.1272], ["N", 0.0, 0.8333, 0.1272], ["N", 1.0, 0.3333, 0.1272], ["Ga", 0.1667, 0.6667, 0.1699], ["Ga", 0.3333, 1.0, 0.1699], ["Ga", 0.1667, 0.1667, 0.1699], ["Ga", 0.3333, 0.5, 0.1699], ["Ga", 0.5, 0.8333, 0.1699], ["Ga", 0.5, 0.3333, 0.1699], ["Ga", 0.6667, 0.6667, 0.1699], ["Ga", 0.8333, 1.0, 0.1699], ["Ga", 0.6667, 0.1667, 0.1699], ["Ga", 0.8333, 0.5, 0.1699], ["Ga", 0.0, 0.8333, 0.1699], ["Ga", 1.0, 0.3333, 0.1699], ["N", 0.0, 0.5, 0.1838], ["N", 0.1667, 0.8333, 0.1838], ["N", 0.0, 0.0, 0.1838], ["N", 0.1667, 0.3333, 0.1838], ["N", 0.3333, 0.6667, 0.1838], ["N", 0.3333, 0.1667, 0.1838], ["N", 0.5, 0.5, 0.1838], ["N", 0.6667, 0.8333, 0.1838], ["N", 0.5, 0.0, 0.1838], ["N", 0.6667, 0.3333, 0.1838], ["N", 0.8333, 0.6667, 0.1838], ["N", 0.8333, 0.1667, 0.1838], ["Ga", 0.0, 0.5, 0.2265], ["Ga", 0.1667, 0.8333, 0.2265], ["Ga", 0.0, 0.0, 0.2265], ["Ga", 0.1667, 0.3333, 0.2265], ["Ga", 0.3333, 0.6667, 0.2265], ["Ga", 0.3333, 0.1667, 0.2265], ["Ga", 0.5, 0.5, 0.2265], ["Ga", 0.6667, 0.8333, 0.2265], ["Ga", 0.5, 0.0, 0.2265], ["Ga", 0.6667, 0.3333, 0.2265], ["Ga", 0.8333, 0.6667, 0.2265], ["Ga", 0.8333, 0.1667, 0.2265], ["N", 0.1667, 0.6667, 0.2405], ["N", 0.3333, 1.0, 0.2405], ["N", 0.1667, 0.1667, 0.2405], ["N", 0.3333, 0.5, 0.2405], ["N", 0.5, 0.8333, 0.2405], ["N", 0.5, 0.3333, 0.2405], ["N", 0.6667, 0.6667, 0.2405], ["N", 0.8333, 1.0, 0.2405], ["N", 0.6667, 0.1667, 0.2405], ["N", 0.8333, 0.5, 0.2405], ["N", 0.0, 0.8333, 0.2405], ["N", 1.0, 0.3333, 0.2405], ["H", 0.3333, 1.0, 0.2627], ["H", 0.1667, 0.1667, 0.2627], ["H", 0.3333, 0.5, 0.2627], ["H", 0.5, 0.8333, 0.2627], ["H", 0.6667, 0.6667, 0.2627], ["H", 0.6667, 0.1667, 0.2627], ["H", 0.8333, 0.5, 0.2627], ["H", 0.0, 0.8333, 0.2627], ["H", 1.0, 0.3333, 0.2627], ["O", 0.6109, 0.3439, 0.7455], ["N", 0.6671, 0.672, 0.9015], ["N", 0.4648, 0.7186, 0.7486], ["N", 0.8296, 0.1543, 0.6559], ["Al", 0.3457, 0.4614, 0.8277], ["Al", 0.3182, 0.484, 0.6675], ["N", 0.6904, 0.8467, 0.9574], ["N", 0.1565, 0.5905, 0.7207], ["O", 0.9063, 0.6669, 0.8557], ["N", 0.8191, 0.6631, 0.6557], ["B", 0.4363, 0.5847, 0.7681], ["Al", 0.893, 0.0408, 0.8417], ["N", 0.2497, 0.2792, 0.8066], ["Al", 0.1368, 0.4201, 0.7276], ["O", 0.9041, 0.8695, 0.7935], ["O", 0.3058, 0.618, 0.6525], ["Al", 0.6816, 0.1746, 0.9468], ["O", 0.3022, 0.4496, 0.7061], ["N", 0.655, 0.3281, 0.6558], ["Al", 0.1853, 0.1716, 0.9454], ["Al", 0.9935, 0.4721, 0.7833], ["O", 0.3687, 0.0586, 0.6993], ["N", 0.1197, 0.7845, 0.9584], ["O", 0.8347, 0.1583, 0.8569], ["N", 0.0111, 0.3684, 0.9056], ["N", 0.117, 0.6227, 0.9021], ["Al", 0.6884, 0.3418, 0.8938], ["O", 0.553, 0.8776, 0.9074], ["Al", 0.1948, 0.499, 0.8881], ["Al", 0.3757, 0.2854, 0.777], ["Al", 0.6234, 0.7319, 0.827], ["Al", 0.9766, 0.03, 0.7261], ["B", 0.5291, 0.9175, 0.6834], ["Al", 0.3548, 0.9964, 0.7711], ["Al", 0.219, 0.1188, 0.8288], ["Al", 0.0692, 0.9689, 0.7754], ["B", 0.0799, 0.4321, 0.8359], ["Al", 0.4699, 0.4774, 0.7181], ["Al", 0.8769, 0.689, 0.7982], ["Al", 0.0396, 0.0265, 0.8908], ["Al", 0.9133, 0.7072, 0.7343], ["Al", 0.6237, 0.502, 0.7796], ["Al", 0.1955, 0.9682, 0.7185], ["N", 0.7758, 0.8612, 0.8558], ["N", 0.2061, 0.9878, 0.8005], ["N", 0.8501, 0.1829, 0.9595], ["O", 0.2725, 0.8743, 0.7419], ["O", 0.4998, 0.6977, 0.8559], ["O", 0.0666, 0.0742, 0.8528], ["Al", 0.554, 0.9839, 0.8183], ["N", 0.9962, 0.001, 0.651], ["O", 0.6836, 0.8202, 0.6495], ["O", 0.3214, 0.1912, 0.6504], ["Al", 0.861, 0.185, 0.895], ["Al", 0.0614, 0.6222, 0.6925], ["Al", 0.4873, 0.3275, 0.6648], ["Al", 0.1729, 0.6654, 0.9419], ["Al", 0.4928, 0.1896, 0.7252], ["Al", 0.525, 0.3234, 0.8382], ["O", 0.6431, 0.9209, 0.6945], ["N", 0.4889, 0.4949, 0.6546], ["O", 0.6929, 0.6303, 0.8097], ["Al", 0.6417, 0.2466, 0.7772], ["Al", 0.0868, 0.2449, 0.7869], ["Al", 0.6444, 0.8227, 0.7257], ["N", 0.413, 0.5989, 0.7983], ["Al", 0.9854, 0.3121, 0.6721], ["N", 0.4758, 0.449, 0.8505], ["N", 0.9851, 0.2637, 0.711], ["O", 0.1536, 0.3169, 0.656], ["B", 0.9827, 0.4871, 0.9038], ["Al", 0.6222, 0.8002, 0.8819], ["Al", 0.9665, 0.8393, 0.6718], ["Al", 0.4614, 0.7772, 0.7868], ["N", 0.6385, 0.8831, 0.8043], ["N", 0.542, 0.3235, 0.7982], ["N", 0.9775, 0.4797, 0.6602], ["O", 0.6799, 0.3227, 0.8548], ["O", 0.3359, 0.1444, 0.7514], ["N", 0.7928, 0.9936, 0.7443], ["Al", 0.5108, 0.3428, 0.9457], ["N", 0.3809, 0.8789, 0.7983], ["Al", 0.817, 0.1914, 0.7327], ["Al", 0.6518, 0.6608, 0.6672], ["O", 0.9258, 0.114, 0.8057], ["Al", 0.0644, 0.7389, 0.8761], ["Al", 0.3171, 0.7459, 0.7297], ["N", 0.8473, 0.6931, 0.9584], ["Al", 0.5319, 0.022, 0.8938], ["O", 0.5402, 0.0116, 0.6619], ["N", 0.3484, 0.6809, 0.9554], ["O", 0.686, 0.1998, 0.7085], ["Al", 0.1553, 0.1498, 0.6668], ["Al", 0.8297, 0.747, 0.8754], ["Al", 0.3686, 0.1696, 0.8933], ["O", 0.1094, 0.3998, 0.7685], ["O", 0.02, 0.0456, 0.9618], ["N", 0.6939, 0.1814, 0.9069], ["N", 0.908, 0.058, 0.9078], ["N", 0.1982, 0.4646, 0.8496], ["O", 0.2029, 0.1455, 0.9077], ["N", 0.9627, 0.3951, 0.8217], ["O", 0.0488, 0.5008, 0.961], ["O", 0.3989, 0.8336, 0.6948], ["O", 0.0718, 0.1233, 0.7604], ["Al", 0.7893, 0.2673, 0.8355], ["Al", 0.8561, 0.0176, 0.9453], ["O", 0.1387, 0.0952, 0.703], ["N", 0.8768, 0.5631, 0.7077], ["Al", 0.8053, 0.9627, 0.7836], ["N", 0.2149, 0.8223, 0.852], ["O", 0.5305, 0.0933, 0.7568], ["O", 0.857, 0.4782, 0.904], ["N", 0.8335, 0.3346, 0.7617], ["Al", 0.3556, 0.5154, 0.9447], ["N", 0.459, 0.4721, 0.7582], ["Al", 0.8163, 0.4988, 0.6692], ["B", 0.3527, 0.8958, 0.8546], ["O", 0.1808, 0.3443, 0.956], ["O", 0.862, 0.892, 0.6967], ["N", 0.5206, 0.5189, 0.9572], ["O", 0.3436, 0.5023, 0.9062], ["O", 0.6468, 0.3077, 0.9609], ["N", 0.493, 0.9701, 0.8559], ["B", 0.9835, 0.7427, 0.9546], ["O", 0.6676, 0.1612, 0.8093], ["Al", 0.1913, 0.8108, 0.8107], ["O", 0.6077, 0.6539, 0.7059], ["O", 0.0021, 0.8497, 0.8948], ["O", 0.4796, 0.3344, 0.7026], ["O", 0.3069, 0.8754, 0.639], ["N", 0.1177, 0.8193, 0.6858], ["N", 0.7968, 0.5958, 0.7624], ["Al", 0.8171, 0.9784, 0.6672], ["Al", 0.5262, 0.8456, 0.9453], ["Al", 0.6871, 0.682, 0.9417], ["Al", 0.5067, 0.5017, 0.8878], ["Al", 0.3074, 0.9123, 0.6754], ["O", 0.3926, 0.0364, 0.9061], ["N", 0.0277, 0.8892, 0.7396], ["O", 0.363, 0.1679, 0.8538], ["N", 0.0334, 0.6581, 0.7952], ["Al", 0.6841, 0.1831, 0.6702], ["N", 0.3461, 0.2097, 0.9611], ["Al", 0.0135, 0.3383, 0.9455], ["O", 0.5451, 0.0055, 0.9605], ["N", 0.5256, 0.347, 0.9054], ["Al", 0.7889, 0.4463, 0.739]]}, "structure_after_r2scan": {"lattice_angstrom": [[9.567, 5.524, 0.0], [-9.567, 5.524, 0.0], [0.0, 0.0, 45.864]], "sites_fractional": [["Ga", 0.9964, 0.4995, 0.6166], ["Ga", 0.1745, 0.8364, 0.6092], ["Ga", 0.9947, 0.997, 0.6104], ["Ga", 0.1593, 0.3309, 0.6102], ["Ga", 0.3237, 0.6616, 0.6137], ["Ga", 0.3273, 0.1693, 0.6087], ["Ga", 0.4946, 0.5001, 0.6117], ["Ga", 0.6617, 0.8296, 0.6091], ["Ga", 0.4766, 0.9853, 0.6137], ["Ga", 0.6625, 0.3302, 0.6126], ["Ga", 0.8287, 0.6652, 0.6132], ["Ga", 0.8256, 0.1606, 0.6133], ["N", 0.1587, 0.66, 0.598], ["N", 0.3315, 0.0101, 0.5944], ["N", 0.1599, 0.1669, 0.5965], ["N", 0.3269, 0.4958, 0.5974], ["N", 0.4917, 0.8283, 0.5987], ["N", 0.4986, 0.335, 0.5977], ["N", 0.663, 0.6632, 0.5969], ["N", 0.8279, 0.9982, 0.5967], ["N", 0.6548, 0.1573, 0.5998], ["N", 0.8306, 0.4978, 0.5991], ["N", 0.0, 0.8297, 0.5984], ["N", 0.9925, 0.3318, 0.5992], ["Ga", 0.165, 0.6642, 0.5557], ["Ga", 0.3341, 0.0016, 0.5535], ["Ga", 0.1659, 0.167, 0.5544], ["Ga", 0.3329, 0.4998, 0.5552], ["Ga", 0.4982, 0.8328, 0.5557], ["Ga", 0.5007, 0.3341, 0.5552], ["Ga", 0.6666, 0.6657, 0.5549], ["Ga", 0.8328, 0.0006, 0.5548], ["Ga", 0.6644, 0.1649, 0.5565], ["Ga", 0.8339, 0.5, 0.5563], ["Ga", 0.9999, 0.8322, 0.5555], ["Ga", 0.9985, 0.3339, 0.556], ["N", 0.0, 0.5, 0.5412], ["N", 0.1667, 0.8333, 0.5412], ["N", 0.0, 0.0, 0.5412], ["N", 0.1667, 0.3333, 0.5412], ["N", 0.3333, 0.6667, 0.5412], ["N", 0.3333, 0.1667, 0.5412], ["N", 0.5, 0.5, 0.5412], ["N", 0.6667, 0.8333, 0.5412], ["N", 0.5, 0.0, 0.5412], ["N", 0.6667, 0.3333, 0.5412], ["N", 0.8333, 0.6667, 0.5412], ["N", 0.8333, 0.1667, 0.5412], ["Ga", 0.0, 0.5, 0.4985], ["Ga", 0.1667, 0.8333, 0.4985], ["Ga", 0.0, 0.0, 0.4985], ["Ga", 0.1667, 0.3333, 0.4985], ["Ga", 0.3333, 0.6667, 0.4985], ["Ga", 0.3333, 0.1667, 0.4985], ["Ga", 0.5, 0.5, 0.4985], ["Ga", 0.6667, 0.8333, 0.4985], ["Ga", 0.5, 0.0, 0.4985], ["Ga", 0.6667, 0.3333, 0.4985], ["Ga", 0.8333, 0.6667, 0.4985], ["Ga", 0.8333, 0.1667, 0.4985], ["N", 0.1667, 0.6667, 0.4845], ["N", 0.3333, 1.0, 0.4845], ["N", 0.1667, 0.1667, 0.4845], ["N", 0.3333, 0.5, 0.4845], ["N", 0.5, 0.8333, 0.4845], ["N", 0.5, 0.3333, 0.4845], ["N", 0.6667, 0.6667, 0.4845], ["N", 0.8333, 1.0, 0.4845], ["N", 0.6667, 0.1667, 0.4845], ["N", 0.8333, 0.5, 0.4845], ["N", 0.0, 0.8333, 0.4845], ["N", 1.0, 0.3333, 0.4845], ["Ga", 0.1667, 0.6667, 0.4419], ["Ga", 0.3333, 1.0, 0.4419], ["Ga", 0.1667, 0.1667, 0.4419], ["Ga", 0.3333, 0.5, 0.4419], ["Ga", 0.5, 0.8333, 0.4419], ["Ga", 0.5, 0.3333, 0.4419], ["Ga", 0.6667, 0.6667, 0.4419], ["Ga", 0.8333, 1.0, 0.4419], ["Ga", 0.6667, 0.1667, 0.4419], ["Ga", 0.8333, 0.5, 0.4419], ["Ga", 0.0, 0.8333, 0.4419], ["Ga", 1.0, 0.3333, 0.4419], ["N", 0.0, 0.5, 0.4279], ["N", 0.1667, 0.8333, 0.4279], ["N", 0.0, 0.0, 0.4279], ["N", 0.1667, 0.3333, 0.4279], ["N", 0.3333, 0.6667, 0.4279], ["N", 0.3333, 0.1667, 0.4279], ["N", 0.5, 0.5, 0.4279], ["N", 0.6667, 0.8333, 0.4279], ["N", 0.5, 0.0, 0.4279], ["N", 0.6667, 0.3333, 0.4279], ["N", 0.8333, 0.6667, 0.4279], ["N", 0.8333, 0.1667, 0.4279], ["Ga", 0.0, 0.5, 0.3852], ["Ga", 0.1667, 0.8333, 0.3852], ["Ga", 0.0, 0.0, 0.3852], ["Ga", 0.1667, 0.3333, 0.3852], ["Ga", 0.3333, 0.6667, 0.3852], ["Ga", 0.3333, 0.1667, 0.3852], ["Ga", 0.5, 0.5, 0.3852], ["Ga", 0.6667, 0.8333, 0.3852], ["Ga", 0.5, 0.0, 0.3852], ["Ga", 0.6667, 0.3333, 0.3852], ["Ga", 0.8333, 0.6667, 0.3852], ["Ga", 0.8333, 0.1667, 0.3852], ["N", 0.1667, 0.6667, 0.3713], ["N", 0.3333, 1.0, 0.3713], ["N", 0.1667, 0.1667, 0.3713], ["N", 0.3333, 0.5, 0.3713], ["N", 0.5, 0.8333, 0.3713], ["N", 0.5, 0.3333, 0.3713], ["N", 0.6667, 0.6667, 0.3713], ["N", 0.8333, 1.0, 0.3713], ["N", 0.6667, 0.1667, 0.3713], ["N", 0.8333, 0.5, 0.3713], ["N", 0.0, 0.8333, 0.3713], ["N", 1.0, 0.3333, 0.3713], ["H", 0.3333, 1.0, 0.349], ["H", 0.1667, 0.1667, 0.349], ["H", 0.3333, 0.5, 0.349], ["H", 0.5, 0.8333, 0.349], ["H", 0.6667, 0.6667, 0.349], ["H", 0.6667, 0.1667, 0.349], ["H", 0.8333, 0.5, 0.349], ["H", 0.0, 0.8333, 0.349], ["H", 1.0, 0.3333, 0.349], ["Ga", 0.0091, 0.5035, 0.0007], ["Ga", 0.1672, 0.8336, 0.9987], ["Ga", 0.0066, 0.0044, 0.0023], ["Ga", 0.1733, 0.3336, 0.0017], ["Ga", 0.3382, 0.6707, 0.9985], ["Ga", 0.3406, 0.1721, 0.9993], ["Ga", 0.5079, 0.5029, 0.999], ["Ga", 0.6748, 0.8352, 0.9991], ["Ga", 0.5053, 0.001, 0.0007], ["Ga", 0.6697, 0.3337, 0.0013], ["Ga", 0.8364, 0.6696, 0.9999], ["Ga", 0.8387, 0.1689, 0.0009], ["N", 0.1736, 0.6706, 0.014], ["N", 0.3363, 0.9997, 0.0126], ["N", 0.1724, 0.1697, 0.0154], ["N", 0.3385, 0.5031, 0.0128], ["N", 0.5053, 0.8335, 0.0136], ["N", 0.5075, 0.3386, 0.015], ["N", 0.6714, 0.6687, 0.0143], ["N", 0.8376, 0.0019, 0.0146], ["N", 0.6709, 0.1679, 0.0147], ["N", 0.8399, 0.5019, 0.0129], ["N", 0.0042, 0.8362, 0.0145], ["N", 0.0071, 0.3359, 0.0144], ["Ga", 0.1682, 0.6678, 0.0564], ["Ga", 0.3333, 0.9998, 0.0559], ["Ga", 0.1676, 0.1672, 0.0573], ["Ga", 0.3345, 0.501, 0.0562], ["Ga", 0.5007, 0.833, 0.0563], ["Ga", 0.5006, 0.3343, 0.0568], ["Ga", 0.6671, 0.6669, 0.0565], ["Ga", 0.8333, 0.9997, 0.0568], ["Ga", 0.6669, 0.1667, 0.057], ["Ga", 0.8341, 0.5004, 0.0563], ["Ga", 0.0007, 0.8335, 0.0568], ["Ga", 0.0009, 0.3335, 0.057], ["N", 0.0, 0.5, 0.0706], ["N", 0.1667, 0.8333, 0.0706], ["N", 0.0, 0.0, 0.0706], ["N", 0.1667, 0.3333, 0.0706], ["N", 0.3333, 0.6667, 0.0706], ["N", 0.3333, 0.1667, 0.0706], ["N", 0.5, 0.5, 0.0706], ["N", 0.6667, 0.8333, 0.0706], ["N", 0.5, 0.0, 0.0706], ["N", 0.6667, 0.3333, 0.0706], ["N", 0.8333, 0.6667, 0.0706], ["N", 0.8333, 0.1667, 0.0706], ["Ga", 0.0, 0.5, 0.1133], ["Ga", 0.1667, 0.8333, 0.1133], ["Ga", 0.0, 0.0, 0.1133], ["Ga", 0.1667, 0.3333, 0.1133], ["Ga", 0.3333, 0.6667, 0.1133], ["Ga", 0.3333, 0.1667, 0.1133], ["Ga", 0.5, 0.5, 0.1133], ["Ga", 0.6667, 0.8333, 0.1133], ["Ga", 0.5, 0.0, 0.1133], ["Ga", 0.6667, 0.3333, 0.1133], ["Ga", 0.8333, 0.6667, 0.1133], ["Ga", 0.8333, 0.1667, 0.1133], ["N", 0.1667, 0.6667, 0.1272], ["N", 0.3333, 1.0, 0.1272], ["N", 0.1667, 0.1667, 0.1272], ["N", 0.3333, 0.5, 0.1272], ["N", 0.5, 0.8333, 0.1272], ["N", 0.5, 0.3333, 0.1272], ["N", 0.6667, 0.6667, 0.1272], ["N", 0.8333, 1.0, 0.1272], ["N", 0.6667, 0.1667, 0.1272], ["N", 0.8333, 0.5, 0.1272], ["N", 0.0, 0.8333, 0.1272], ["N", 1.0, 0.3333, 0.1272], ["Ga", 0.1667, 0.6667, 0.1699], ["Ga", 0.3333, 1.0, 0.1699], ["Ga", 0.1667, 0.1667, 0.1699], ["Ga", 0.3333, 0.5, 0.1699], ["Ga", 0.5, 0.8333, 0.1699], ["Ga", 0.5, 0.3333, 0.1699], ["Ga", 0.6667, 0.6667, 0.1699], ["Ga", 0.8333, 1.0, 0.1699], ["Ga", 0.6667, 0.1667, 0.1699], ["Ga", 0.8333, 0.5, 0.1699], ["Ga", 0.0, 0.8333, 0.1699], ["Ga", 1.0, 0.3333, 0.1699], ["N", 0.0, 0.5, 0.1838], ["N", 0.1667, 0.8333, 0.1838], ["N", 0.0, 0.0, 0.1838], ["N", 0.1667, 0.3333, 0.1838], ["N", 0.3333, 0.6667, 0.1838], ["N", 0.3333, 0.1667, 0.1838], ["N", 0.5, 0.5, 0.1838], ["N", 0.6667, 0.8333, 0.1838], ["N", 0.5, 0.0, 0.1838], ["N", 0.6667, 0.3333, 0.1838], ["N", 0.8333, 0.6667, 0.1838], ["N", 0.8333, 0.1667, 0.1838], ["Ga", 0.0, 0.5, 0.2265], ["Ga", 0.1667, 0.8333, 0.2265], ["Ga", 0.0, 0.0, 0.2265], ["Ga", 0.1667, 0.3333, 0.2265], ["Ga", 0.3333, 0.6667, 0.2265], ["Ga", 0.3333, 0.1667, 0.2265], ["Ga", 0.5, 0.5, 0.2265], ["Ga", 0.6667, 0.8333, 0.2265], ["Ga", 0.5, 0.0, 0.2265], ["Ga", 0.6667, 0.3333, 0.2265], ["Ga", 0.8333, 0.6667, 0.2265], ["Ga", 0.8333, 0.1667, 0.2265], ["N", 0.1667, 0.6667, 0.2405], ["N", 0.3333, 1.0, 0.2405], ["N", 0.1667, 0.1667, 0.2405], ["N", 0.3333, 0.5, 0.2405], ["N", 0.5, 0.8333, 0.2405], ["N", 0.5, 0.3333, 0.2405], ["N", 0.6667, 0.6667, 0.2405], ["N", 0.8333, 1.0, 0.2405], ["N", 0.6667, 0.1667, 0.2405], ["N", 0.8333, 0.5, 0.2405], ["N", 0.0, 0.8333, 0.2405], ["N", 1.0, 0.3333, 0.2405], ["H", 0.3333, 1.0, 0.2627], ["H", 0.1667, 0.1667, 0.2627], ["H", 0.3333, 0.5, 0.2627], ["H", 0.5, 0.8333, 0.2627], ["H", 0.6667, 0.6667, 0.2627], ["H", 0.6667, 0.1667, 0.2627], ["H", 0.8333, 0.5, 0.2627], ["H", 0.0, 0.8333, 0.2627], ["H", 1.0, 0.3333, 0.2627], ["O", 0.6057, 0.3417, 0.7454], ["N", 0.6616, 0.6651, 0.901], ["N", 0.4609, 0.7153, 0.7483], ["N", 0.8283, 0.1558, 0.6555], ["Al", 0.3402, 0.4547, 0.8276], ["Al", 0.3167, 0.4848, 0.6677], ["N", 0.688, 0.8423, 0.957], ["N", 0.1573, 0.5903, 0.7195], ["O", 0.9006, 0.658, 0.8562], ["N", 0.8169, 0.6632, 0.6554], ["B", 0.432, 0.5793, 0.7683], ["Al", 0.887, 0.0333, 0.8411], ["N", 0.2441, 0.2745, 0.8062], ["Al", 0.1326, 0.4197, 0.7278], ["O", 0.8989, 0.8671, 0.7926], ["O", 0.3034, 0.6166, 0.6518], ["Al", 0.6778, 0.1694, 0.9462], ["O", 0.2992, 0.4474, 0.7057], ["N", 0.6529, 0.3285, 0.6553], ["Al", 0.1799, 0.164, 0.9444], ["Al", 0.9865, 0.4708, 0.7834], ["O", 0.3672, 0.0598, 0.6984], ["N", 0.1182, 0.7813, 0.9581], ["O", 0.8308, 0.1522, 0.8566], ["N", 0.0077, 0.364, 0.9053], ["N", 0.1129, 0.6179, 0.9018], ["Al", 0.6846, 0.3363, 0.8931], ["O", 0.55, 0.8724, 0.9071], ["Al", 0.1913, 0.4947, 0.8876], ["Al", 0.3684, 0.2788, 0.7767], ["Al", 0.6124, 0.7221, 0.8263], ["Al", 0.9719, 0.0249, 0.7263], ["B", 0.5284, 0.9185, 0.6828], ["Al", 0.3506, 0.9926, 0.7709], ["Al", 0.2145, 0.1145, 0.8284], ["Al", 0.0648, 0.9665, 0.775], ["B", 0.0728, 0.4267, 0.8358], ["Al", 0.4663, 0.4762, 0.7182], ["Al", 0.8697, 0.6864, 0.7969], ["Al", 0.0359, 0.0208, 0.8902], ["Al", 0.915, 0.7044, 0.7351], ["Al", 0.6175, 0.4952, 0.7792], ["Al", 0.1966, 0.973, 0.719], ["N", 0.771, 0.8547, 0.8555], ["N", 0.2033, 0.9857, 0.7997], ["N", 0.8467, 0.1787, 0.9593], ["O", 0.2712, 0.874, 0.741], ["O", 0.4924, 0.6932, 0.8558], ["O", 0.0611, 0.0679, 0.8522], ["Al", 0.5489, 0.9794, 0.8178], ["N", 0.9944, 0.0017, 0.6509], ["O", 0.683, 0.8209, 0.6491], ["O", 0.3192, 0.1931, 0.65], ["Al", 0.859, 0.1808, 0.8945], ["Al", 0.0595, 0.6227, 0.6924], ["Al", 0.4853, 0.3279, 0.6648], ["Al", 0.1701, 0.661, 0.9414], ["Al", 0.4898, 0.1882, 0.7249], ["Al", 0.5189, 0.3175, 0.8378], ["O", 0.6424, 0.9221, 0.694], ["N", 0.4877, 0.496, 0.6541], ["O", 0.6876, 0.6259, 0.8089], ["Al", 0.6371, 0.2428, 0.7771], ["Al", 0.0814, 0.2419, 0.7867], ["Al", 0.6404, 0.8219, 0.7257], ["N", 0.4114, 0.596, 0.7984], ["Al", 0.9827, 0.3141, 0.6721], ["N", 0.4716, 0.4437, 0.8499], ["N", 0.9814, 0.2656, 0.7105], ["O", 0.1519, 0.3176, 0.6552], ["B", 0.9785, 0.4823, 0.9041], ["Al", 0.6169, 0.793, 0.8812], ["Al", 0.964, 0.8396, 0.6723], ["Al", 0.456, 0.7723, 0.7866], ["N", 0.6332, 0.8785, 0.804], ["N", 0.535, 0.3164, 0.7978], ["N", 0.975, 0.4805, 0.6595], ["O", 0.6744, 0.3157, 0.8544], ["O", 0.33, 0.1397, 0.7502], ["N", 0.7887, 0.9923, 0.7438], ["Al", 0.5064, 0.3364, 0.945], ["N", 0.3753, 0.8742, 0.7977], ["Al", 0.8147, 0.1915, 0.7325], ["Al", 0.6502, 0.6618, 0.6673], ["O", 0.9208, 0.1106, 0.8053], ["Al", 0.06, 0.7335, 0.8757], ["Al", 0.3159, 0.7453, 0.7294], ["N", 0.8455, 0.6899, 0.9578], ["Al", 0.5282, 0.0158, 0.8932], ["O", 0.5411, 0.012, 0.6608], ["N", 0.3466, 0.6767, 0.955], ["O", 0.6824, 0.1995, 0.7082], ["Al", 0.1528, 0.15, 0.667], ["Al", 0.8245, 0.7404, 0.8749], ["Al", 0.3647, 0.1619, 0.8926], ["O", 0.1043, 0.3977, 0.7683], ["O", 0.0171, 0.0401, 0.9619], ["N", 0.6911, 0.1756, 0.9064], ["N", 0.9109, 0.059, 0.9083], ["N", 0.1915, 0.4577, 0.8493], ["O", 0.2, 0.1383, 0.907], ["N", 0.9561, 0.3918, 0.8216], ["O", 0.0474, 0.4964, 0.9606], ["O", 0.3984, 0.8347, 0.6943], ["O", 0.0671, 0.1208, 0.7601], ["Al", 0.7838, 0.2602, 0.8352], ["Al", 0.8541, 0.0136, 0.9451], ["O", 0.1354, 0.0948, 0.703], ["N", 0.8749, 0.562, 0.7075], ["Al", 0.7997, 0.9598, 0.7833], ["N", 0.209, 0.8175, 0.8514], ["O", 0.5257, 0.091, 0.7563], ["O", 0.852, 0.4712, 0.9042], ["N", 0.8289, 0.3326, 0.7613], ["Al", 0.3532, 0.5101, 0.9442], ["N", 0.4527, 0.4668, 0.758], ["Al", 0.8145, 0.4994, 0.6692], ["B", 0.3475, 0.8907, 0.8537], ["O", 0.1774, 0.3396, 0.9562], ["O", 0.8594, 0.8926, 0.6963], ["N", 0.5183, 0.5137, 0.9568], ["O", 0.3377, 0.4947, 0.906], ["O", 0.642, 0.3015, 0.9606], ["N", 0.4879, 0.9667, 0.8553], ["B", 0.9822, 0.741, 0.9539], ["O", 0.6638, 0.1561, 0.8087], ["Al", 0.1845, 0.8066, 0.8101], ["O", 0.603, 0.6534, 0.7057], ["O", 0.9977, 0.8445, 0.8945], ["O", 0.4772, 0.3349, 0.7023], ["O", 0.3052, 0.8759, 0.639], ["N", 0.1147, 0.8186, 0.6852], ["N", 0.7892, 0.5926, 0.7614], ["Al", 0.8144, 0.9795, 0.6676], ["Al", 0.5238, 0.8411, 0.9448], ["Al", 0.6842, 0.677, 0.9409], ["Al", 0.5023, 0.4951, 0.8869], ["Al", 0.3033, 0.9101, 0.6756], ["O", 0.3904, 0.0308, 0.9062], ["N", 0.0253, 0.8877, 0.7391], ["O", 0.3579, 0.1608, 0.8533], ["N", 0.0268, 0.6573, 0.7934], ["Al", 0.6821, 0.1838, 0.6702], ["N", 0.3414, 0.2049, 0.9604], ["Al", 0.0106, 0.3331, 0.9451], ["O", 0.5428, 0.0006, 0.9603], ["N", 0.521, 0.3399, 0.9048], ["Al", 0.783, 0.4438, 0.7386]]}, "definitions": "The barrier for holes is the channel's valence edge less the insulator's, and that for electrons is the insulator's conduction edge less the channel's. By our own rule, the glass's valence edge passes over one filled level for every 20 anions, which in oxides usually puts it 0.2 to 0.7 eV under the highest, and with nitrogen can put it further. Its conduction edge passes over up to as many empty levels that are spread over fewer than ten atoms.", "run_times": ["r²SCAN and HSE06 on the channel's crystal (4 atoms): 11 s on 16 vCPUs (Intel Xeon).", "melt, quench and vibrations of the glass with PET-MAD, 6 runs (132 atoms): 3,416 to 4,299 s each on 4 vCPUs (AMD EPYC).", "r²SCAN relaxation of the glass in the DFT code, 6 runs (132 atoms): 157 to 301 s each on 16 vCPUs (AMD EPYC, Intel Xeon).", "levels of the glass in the DFT code, once with HSE06 and twice with dielectric-dependent PBE0, 6 runs (132 atoms): 135 to 300 s each on 16 vCPUs (AMD EPYC, Intel Xeon).", "melt and quench of the insulator on the channel with PET-MAD, 10 runs (316 atoms): 812 to 3,487 s each on 16 vCPUs (AMD EPYC, Intel Xeon).", "r²SCAN relaxation of the stack in the DFT code, 10 runs (406 atoms): 387 to 1,440 s each on 16 vCPUs (AMD EPYC, Intel Xeon)."]}